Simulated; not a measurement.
{"formula": "MoNiPd", "space_group": "Imm2", "property": "electric field gradients and quadrupole couplings", "method": {"name": "r²SCAN", "program": "our DFT code", "known_error": "In our tests on 74 crystals, 83 quadrupole couplings of various elements lay typically 10% from the measured ones, and within 25% four times in five, though small ones can be far off."}, "notes": ["The gradients are for atoms at rest. Vzz is the tensor's principal value of largest size. A coupling is the size of eQVzz/h, for the isotope's tabulated quadrupole moment Q (Stone, IAEA, INDC(NDS)-0833, 2021).", "The gradient at Pd is what is left of large parts that cancel. In our repeats of gradients over 0.3 × 10²¹ V/m² that passed our other checks, our DFT code's and VASP's sizes differed by over a quarter at 3 of 36 sites of Pd and 12 of 55 of Pt.", "The gradient at Ni is less sure than the known error says. In our repeats of gradients over 0.3 × 10²¹ V/m² that passed our other checks, our DFT code's and VASP's sizes differed by over a quarter at 17 of 48 sites of Ni and 12 of 44 of Ir, against 4% of all others."], "caution": "Some of these results are doubtful; see the notes after them.", "structure": {"cell": {"a": 2.684, "b": 3.753, "c": 8.031}, "sites": [["Mo", "2a", 0, 0, 0], ["Ni", "2a", 0, 0, 0.3442], ["Pd", "2a", 0, 0, 0.6764]], "relaxed_in": "r²SCAN", "starting_structure": "a calculated one from the Open Quantum Materials Database"}, "values": {"sites": {"Mo": {"Vzz_1e21_V_per_m2": 1.65, "asymmetry": 0.42, "Vzz_axis": "along c (along its bonds to Ni and Pd)", "isotope": "95Mo", "quadrupole_coupling_size_MHz": 0.876, "highest_NQR_line_MHz": 0.255}, "Ni": {"Vzz_1e21_V_per_m2": -2.66, "asymmetry": 0.78, "isotope": "61Ni", "quadrupole_coupling_size_MHz": 10.4, "highest_NQR_line_MHz": 5.72}, "Pd": {"Vzz_1e21_V_per_m2": -4.56, "asymmetry": 0.52, "isotope": "105Pd", "quadrupole_coupling_size_MHz": 72.7, "highest_NQR_line_MHz": 20.8}}}, "ground_state": {"method": "r²SCAN", "program": "our DFT code", "energy_above_hull_meV_per_atom": 48, "magnetic_order": "none"}, "notes_on_the_results": {"notes": ["By Löwdin's projections, Mo's d orbitals hold 5.31 electrons, and dxy + dx²−y² − (dxz + dyz)/2 − dz² is +0.12, with z along the axis of Vzz. These counts move charge from anions to cations, so they compare only between sites with like neighbours, and to about 0.03 electron. A positive imbalance makes Vzz more positive, but uneven p orbitals, which aren't counted, often outweigh it.", "At Ni and Pd, a coarser mesh of k-points may change the gradient by up to a quarter, or by 0.04 × 10²¹ V/m² where it is small."]}, "run_times": {"this_property": ["Our DFT code, r²SCAN single point with electric field gradients (3 atoms, 24,696 k-points): 34 s on 16 vCPUs (AMD EPYC).", "Our DFT code, r²SCAN single point with electric field gradients (3 atoms, 9,000 k-points): 58 s on 4 vCPUs (AMD EPYC).", "Our DFT code, r²SCAN single point (3 atoms, 5,184 k-points): 53 s on 4 vCPUs (AMD EPYC).", "Together these used 16 vCPU-minutes."]}}